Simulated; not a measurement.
{"formula": "Ag2CuAsO4", "space_group": "P1", "property": "point defect", "of": {"defect": "O vacancy", "site": ["O", "1a", 0.753, 0.3794, 0.7667]}, "method": {"name": "HSE06 supercell at one k-point, with the atoms held where r²SCAN left them after a search in PBEsol, and corrected for its size", "program": "VASP 6.6.1, with our DFT code for the band gap and the permittivities, and pydefect 0.10.1 for the correction", "known_error": "Seven anion vacancies' levels were 0.5 eV from measured ones on average."}, "notes": ["Charges from +2 to 0 were calculated, in a supercell of 64 atoms whose images lie 10.1 Å apart. There, at one mean-value k-point, away from Γ, VASP relaxed six defect structures with PBEsol, and then, with r²SCAN, the best at each charge that the defect held. A relaxation stops, often at its first step in the second functional, once it is predicted to gain under 4 meV more in the first or 8 meV in the second, and that gain is counted. One that runs out of steps may have up to 50 meV left. The size correction (after Kumagai and Oba) uses a static permittivity of 10.7 to 12.7 by axis. Of three sites it is on the one that is lowest at a charge of +2, by 0.05 and 0.19 eV in PBEsol. Its other charges were started only there, and on another site its levels may differ. Of the four sites that O has, only three were calculated.", "VASP then ran HSE06 on one of the defect's structures and on the perfect cell, with the atoms held. Those are the states that were stable in r²SCAN or might become so, and the hybrid hasn't tested any other charge. The valence-band top is the perfect cell's highest level, moved by r²SCAN's step from its k-point to the true top, and the gap of 1.1 eV is HSE06's by our DFT code.", "The remaining notes are on the crystal's structure and ground state.", "r²SCAN binds monovalent Cu in oxides too weakly against divalent Cu and the metal, by about 0.1 eV for each Cu atom in our test against measurement. So it makes Cu₂O unstable against CuO and Cu, though the real one is stable.", "r²SCAN puts Cu's and Ag's filled d levels too high, so such a compound's gap is typically 0.8 to 1.5 eV too narrow, and can close."], "caution": "Some of these results are doubtful; see the notes after them.", "structure": {"cell": {"a": 4.998, "b": 5.058, "c": 5.294, "alpha": 63.7, "beta": 64.95, "gamma": 85.22}, "sites": [["Ag", "1a", 0, 0, 0], ["Ag", "1a", 0.1661, 0.7502, 0.5344], ["Cu", "1a", 0.3814, 0.6061, 0.9755], ["As", "1a", 0.7407, 0.3126, 0.4837], ["O", "1a", 0.0924, 0.2628, 0.2618], ["O", "1a", 0.5272, 0.9908, 0.6308], ["O", "1a", 0.6147, 0.5976, 0.2576], ["O", "1a", 0.753, 0.3794, 0.7667]], "relaxed_in": "r²SCAN", "starting_structure": "a calculated one from the Alexandria database"}, "values": {"host_band_gap_eV": 1.1, "stable_charges": [0], "further_charges_may_be_stable": true, "transition_levels": []}, "ground_state": {"method": "r²SCAN", "program": "our DFT code", "energy_above_hull_meV_per_atom": 71, "magnetic_order": "none"}, "notes_on_the_results": {"notes": ["The defect is neutral at every Fermi level, with no level found in the gap. No positive state was found to be stable in the gap. No negative state was found to be stable in the gap.", "Counting from the valence-band top, the study from r²SCAN's energies, in the same gap, has no level in the gap.", "At a charge of 0, its nearest As (at first 1.70 Å away) moves about 0.2 Å inwards.", "No run was made at a negative charge, since the search stops where PBEsol shows no level of the defect's own for more electrons, so such a state isn't ruled out.", "The study in r²SCAN has these doubts, which the hybrid hasn't tested. At a charge of +2, the As that has lost its O may regain a fourth bond by sharing an anion from nearby. Two thirds of such vacancies relaxed to that form in our runs, but no starting structure had it, and this one may have missed it. Of eight that missed it and were repeated in a larger supercell, two reached it there, in zircon-type YVO₄ and ScVO₄, and their energies fell by 1.7 and 1.0 eV. So here the energy at +2 may be too high, and a level too low or missing."]}, "run_times": {"this_property": ["Our DFT code, r²SCAN single point (8 atoms, 100 k-points): 7 s on 4 vCPUs (Intel Xeon 6975P-C).", "Our DFT code, HSE06 single point with band energies (8 atoms, 150 k-points, bands at 2 k-points): 2.1 min on 16 vCPUs (AMD EPYC).", "Our DFT code, r²SCAN single point with band energies (8 atoms, 180 k-points, bands at 4 k-points): 24 s on 4 vCPUs (Intel Xeon 6975P-C).", "Our DFT code, r²SCAN DFPT Γ-point phonons, permittivity and Born charges with their ground state (8 atoms, 216 k-points, further k-points of its own for the field's response): 1.9 min on 16 vCPUs (AMD EPYC).", "pydefect, finite-size charge corrections, 5 runs: 2 to 3 s each on 4 vCPUs, summing to 11 s.", "Its runs, timed or not, include those on the perfect crystal, and the semilocal search for the defect's structures."]}}